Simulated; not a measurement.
{"formula": "La4CoRu3Si4", "space_group": "P-4m2", "property": "optical response and colour of a metal", "method": {"name": "r²SCAN", "program": "dft", "known_error": "In our tests on 21 metals, its reflectance near 633 nm missed the measured one by 4 percentage points in the median, but by 19 to 28 in copper, TiN and AuAl₂, and in an earlier test by 38 in VN."}, "notes": ["The spectrum is that of independent particles, without local fields or spin–orbit coupling. The free electrons' damping isn't calculated, but taken as 0.1 eV. The transitions between bands are smeared by 0.1 eV, and their lifetimes, which would smooth peaks and dips, are left out.", "A reflectance is a flat surface's at normal incidence, and the colour is that of its mirror reflection in daylight. They and ε are means over polarisations. The film is free-standing and has that mean ε, and the sunlight is AM1.5G. The sphere is far smaller than the wavelength, and a value for a range is a mean over photon energy. The dip is the lowest clear local minimum from 390 to 750 nm, and its place is only rough.", "r²SCAN misplaces the f levels of La, so the transitions from or to them are unreliable.", "The lowest plasmon is taken as the first energy at which ε₁ rises through zero with an ε₂ under 2, or under 5 if that zero is sharp. The strongest peak of energy loss can lie far higher. Over 8 eV ε₁ often grazes zero, so the plasmon can be many eV wide, and another zero could have counted. Its energy hasn't been tested against measurement.", "The remaining notes are on the crystal's structure and ground state.", "r²SCAN puts the magnetic metals Cr, Fe and Co too low in energy beside many of their compounds, so one that has been made can seem unstable, most of all where that element is among its competing phases."], "values": {"unscreened_plasma_energy_of_free_electrons_eV": 2.56, "least_unscreened_plasma_energy_over_polarisations_eV": 2.42, "polarisation_of_plasmon_and_onset": "along c", "lowest_plasmon_eV": 8.63, "interband_onset_eV": null, "reflectance_percent": {"450 nm": 41, "550 nm": 47, "633 nm": 46, "650 nm": 45}, "permittivity_at_633_nm": {"ε1": 7.7, "ε2": 17}, "dip_in_reflectance": {"wavelength_nm": 440, "reflectance_percent": 41}, "interband_ε2": {"0.5 eV": 26, "0.75 eV": 27, "1 eV": 26, "1.25 eV": 24, "1.5 eV": 17, "2 eV": 17, "3 eV": 14, "5 eV": 8.8}, "colour_CIELAB": {"L*": 74, "a*": -3, "b*": 5, "C*": 6}, "sunlight_absorbed_by_an_opaque_piece_percent": 51, "daylight_through_a_10_nm_film_percent": 26, "width_of_hyperbolic_range_eV": 0.0, "absorption_of_a_small_sphere_in_water_um2_per_um3": {"400 to 700 nm": 14, "700 to 1350 nm": 6.3}, "mean_interband_ε2_from_800_to_2500_nm": 24}, "structure": {"cell": {"a": 4.18, "c": 14.554}, "sites": [["La", "2g", 0, 0.5, 0.1552], ["La", "2g", 0, 0.5, 0.6574], ["Co", "1a", 0, 0, 0], ["Ru", "1b", 0.5, 0.5, 0], ["Ru", "1c", 0.5, 0.5, 0.5], ["Ru", "1d", 0, 0, 0.5], ["Si", "2g", 0, 0.5, 0.4187], ["Si", "2g", 0, 0.5, 0.9183]], "relaxed_in": "r²SCAN", "starting_structure": "a calculated one, made by putting other elements into a structure from the Materials Project or the Crystallography Open Database and relaxing it with the learned potential PET-OMat"}, "ground_state": {"method": "r²SCAN", "program": "dft", "energy_above_hull_meV_per_atom": 14, "magnetic_order": "none"}, "notes_on_the_results": {"notes": ["The free electrons' plasma energy is 2.56 eV (2.4 across c and 2.8 along c). The plasmon is given for light polarised along c, where the crystal conducts best. That polarisation's ε₁ first rises through zero at 0.66 eV, but with an ε₂ of 34 that is too damped to count as a plasmon. The lowest zero that is sharp, or has little loss, is the plasmon at 8.63 eV.", "For light polarised along c, the ε₂ of the transitions between bands is already over 1 at 0.3 eV, the lowest energy that is looked at, so no onset is given. A clear window, in which it stays under 1 just above the plasmon, is looked for only where the plasmon lies under 5 eV.", "At 633 nm, depending on the polarisation, it reflects 48% across c and 41% along c, a contrast of 7 points.", "The absorption of a small sphere of it in water has no strong, clear peak between 0.5 and 5 eV, but rises to 52 μm² per μm³ by 5 eV. The sphere's plasmon needs ε₁ near −3.5 and a small ε₂.", "From 3.14 eV to 4.03 eV, ε₁ is negative for one polarisation and positive for another, and that is the widest of several such stretches. But to count as hyperbolic it has to be larger in size than ε₂ in both, and no such range is 0.05 eV wide. Within that stretch it comes nearest at 3.80 eV, where ε is −2.0 + 10i across c and 4.5 + 12i along c."]}, "run_times": {"this_property": ["r²SCAN single point with independent-particle optics (12 atoms, 256 k-points, 128-point k-mesh for the optics, 205 bands, k·p interpolation between the k-points): 2.5 min on 4 vCPUs (AMD EPYC)."]}}